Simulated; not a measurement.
{"series": "A free film of a compound in the phase monoclinic (P2₁/c) with (001) faces, 6 layers of cations thick, in a 2×1 cell, at its crystal's own lattice, bare, doped with 1 × (1 Al for the host's cation and 1 interstitial H) in the cell", "what_changes": "the compound", "about": "These values are gathered from the members' own records, and the series may have further members that aren't given here. A pair of members is compared in the methods that have both. The methods disagree on it if two put it in opposite orders, each by more than any stated margin, and it's otherwise too close to tell if one is within that margin. Signs are counted likewise. A percentage is null where the mean size is within the margin. Agreement between methods doesn't show that they're right.", "quantities": [{"quantity": "the segregation energy from the second to the top layer, in eV for each atom of the first-named dopant", "methods_and_checks": ["Single points, in VASP unless another code is named, on r²SCAN+rVV10 structures that the learned potential PET-MAD searched, at 0 K with static nuclei. One-shot HSE06 is HSE06's energy and levels on r²SCAN+rVV10's orbitals, without self-consistency. Each member is in the lowest form that was found to keep its phase and its dopants' depth, and their sites in those needn't be alike. r²SCAN+rVV10's segregation energies, against 4 estimated from annealed surfaces (Y in ZrO2 and Al2O3, Ca in MgO and Mg in Al2O3): 143% off on average (our mark is 50%), and 3 are too large in size; 4 of 4 have the right sign. This missed our marks. Their trends across dopants, and the solution energies, are unchecked. A search with twice the effort, from another seed, found a lower form, by over 0.05 eV a cell, in 3 of 35 of the dopants' depths that keep their phase. The largest gain was 1.05 eV a cell, or 70% of their mean solution energy."], "members": [{"member": "HfO2", "note": "Its record lists doubts.", "r²SCAN+rVV10": -1.357, "r²SCAN": -1.34, "PBEsol": -1.185, "LDA": -1.295, "one-shot HSE06": -1.374}, {"member": "ZrO2", "note": "Its record lists doubts.", "r²SCAN+rVV10": -1.086, "r²SCAN": -1.091, "PBEsol": -0.961, "LDA": -1.05, "one-shot HSE06": -1.205}], "agreement": {"margin": 0.03, "all methods": {"on_each_member's_sign": {"agree": 2, "disagree": 0}, "on_each_pair's_order": {"agree": 1, "disagree": 0}}, "r²SCAN against r²SCAN+rVV10": {"on_each_member's_sign": {"agree": 2, "disagree": 0}, "on_each_pair's_order": {"agree": 1, "disagree": 0}, "mean_difference": 0.006, "mean_absolute_difference_as_percent_of_the_mean_size": 0.9, "mean_absolute_difference_in_changes_between_members_as_percent_of_their_mean_size": 8.1}, "PBEsol against r²SCAN+rVV10": {"on_each_member's_sign": {"agree": 2, "disagree": 0}, "on_each_pair's_order": {"agree": 1, "disagree": 0}, "mean_difference": 0.149, "mean_absolute_difference_as_percent_of_the_mean_size": 12.2, "mean_absolute_difference_in_changes_between_members_as_percent_of_their_mean_size": 17.3}, "LDA against r²SCAN+rVV10": {"on_each_member's_sign": {"agree": 2, "disagree": 0}, "on_each_pair's_order": {"agree": 1, "disagree": 0}, "mean_difference": 0.049, "mean_absolute_difference_as_percent_of_the_mean_size": 4.0, "mean_absolute_difference_in_changes_between_members_as_percent_of_their_mean_size": 9.6}, "one-shot HSE06 against r²SCAN+rVV10": {"on_each_member's_sign": {"agree": 2, "disagree": 0}, "on_each_pair's_order": {"agree": 1, "disagree": 0}, "mean_difference": -0.068, "mean_absolute_difference_as_percent_of_the_mean_size": 5.6, "mean_absolute_difference_in_changes_between_members_as_percent_of_their_mean_size": 37.6}}}, {"quantity": "the solution energy in the top layer, against the dopants' and the host's own compounds and free H2O at 0 K, in eV for each atom of the first-named dopant", "methods_and_checks": ["Single points, in VASP unless another code is named, on r²SCAN+rVV10 structures that the learned potential PET-MAD searched, at 0 K with static nuclei. One-shot HSE06 is HSE06's energy and levels on r²SCAN+rVV10's orbitals, without self-consistency. Each member is in the lowest form that was found to keep its phase and its dopants' depth, and their sites in those needn't be alike. r²SCAN+rVV10's segregation energies, against 4 estimated from annealed surfaces (Y in ZrO2 and Al2O3, Ca in MgO and Mg in Al2O3): 143% off on average (our mark is 50%), and 3 are too large in size; 4 of 4 have the right sign. This missed our marks. Their trends across dopants, and the solution energies, are unchecked. A search with twice the effort, from another seed, found a lower form, by over 0.05 eV a cell, in 3 of 35 of the dopants' depths that keep their phase. The largest gain was 1.05 eV a cell, or 70% of their mean solution energy."], "members": [{"member": "HfO2", "note": "Its record lists doubts.", "r²SCAN+rVV10": -1.438, "r²SCAN": -1.394, "PBEsol": -1.293, "LDA": -1.478, "one-shot HSE06": -1.375}, {"member": "ZrO2", "note": "Its record lists doubts.", "r²SCAN+rVV10": -1.15, "r²SCAN": -1.124, "PBEsol": -0.933, "LDA": -1.085, "one-shot HSE06": -1.092}], "agreement": {"margin": 0.03, "all methods": {"on_each_member's_sign": {"agree": 2, "disagree": 0}, "on_each_pair's_order": {"agree": 1, "disagree": 0}}, "r²SCAN against r²SCAN+rVV10": {"on_each_member's_sign": {"agree": 2, "disagree": 0}, "on_each_pair's_order": {"agree": 1, "disagree": 0}, "mean_difference": 0.035, "mean_absolute_difference_as_percent_of_the_mean_size": 2.7, "mean_absolute_difference_in_changes_between_members_as_percent_of_their_mean_size": 6.3}, "PBEsol against r²SCAN+rVV10": {"on_each_member's_sign": {"agree": 2, "disagree": 0}, "on_each_pair's_order": {"agree": 1, "disagree": 0}, "mean_difference": 0.181, "mean_absolute_difference_as_percent_of_the_mean_size": 14.0, "mean_absolute_difference_in_changes_between_members_as_percent_of_their_mean_size": 25.0}, "LDA against r²SCAN+rVV10": {"on_each_member's_sign": {"agree": 2, "disagree": 0}, "on_each_pair's_order": {"agree": 1, "disagree": 0}, "mean_difference": 0.0125, "mean_absolute_difference_as_percent_of_the_mean_size": 4.1, "mean_absolute_difference_in_changes_between_members_as_percent_of_their_mean_size": 36.5}, "one-shot HSE06 against r²SCAN+rVV10": {"on_each_member's_sign": {"agree": 2, "disagree": 0}, "on_each_pair's_order": {"agree": 1, "disagree": 0}, "mean_difference": 0.0605, "mean_absolute_difference_as_percent_of_the_mean_size": 4.7, "mean_absolute_difference_in_changes_between_members_as_percent_of_their_mean_size": 1.7}}}]}